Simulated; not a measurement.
{"formula": "GaAlN2", "space_group": "P-4m2", "property": "electric field gradients and quadrupole couplings", "method": {"name": "r²SCAN", "program": "dft", "known_error": "In our tests on 74 crystals, 83 quadrupole couplings of various elements lay typically 10% from the measured ones, and within 25% four times in five, though small ones can be far off."}, "notes": ["The gradients are for atoms at rest. Vzz is the tensor's principal value of largest size. A coupling is the size of eQVzz/h, for the isotope's tabulated quadrupole moment Q (Stone, IAEA, INDC(NDS)-0833, 2021).", "The remaining notes are on the crystal's structure and ground state.", "The gap in r²SCAN is typically 20 to 30% too narrow, by our tests."], "caution": "Some of these results are doubtful; see the notes after them.", "structure": {"cell": {"a": 3.139, "c": 4.423}, "sites": [["Ga", "1a", 0, 0, 0], ["Al", "1c", 0.5, 0.5, 0.5], ["N", "2g", 0, 0.5, 0.2609]], "relaxed_in": "r²SCAN", "starting_structure": "a calculated one from the Open Quantum Materials Database"}, "values": {"sites": {"Ga": {"Vzz_1e21_V_per_m2": -1.01, "asymmetry": 0.0, "isotope": "69Ga", "quadrupole_coupling_size_MHz": 4.17, "highest_NQR_line_MHz": 2.09}, "Al": {"Vzz_1e21_V_per_m2": 0.45, "asymmetry": 0.0, "Vzz_axis": "along c", "isotope": "27Al", "quadrupole_coupling_size_MHz": 1.58, "highest_NQR_line_MHz": 0.474}, "N": {"Vzz_1e21_V_per_m2": -1.81, "asymmetry": 0.8, "isotope": "14N", "quadrupole_coupling_size_MHz": 0.893, "highest_NQR_line_MHz": 0.849}}}, "ground_state": {"method": "r²SCAN", "program": "dft", "energy_above_hull_meV_per_atom": 16, "magnetic_order": "none"}, "notes_on_the_results": {"notes": ["By Löwdin's projections, Al's p orbital along the axis of Vzz holds 0.44 electrons, and the two across it 0.45 each on average. These counts move charge from anions to cations, so they compare only between sites with like neighbours, and to about 0.03 electron. In our tests an imbalance of under 0.2 electron followed the gradient poorly.", "Where the asymmetry is near 1, Vzz's sign and axis say little.", "The remaining notes are on the crystal's structure and ground state.", "Another structure of this formula, one from the Materials Project in space group P3m1, lies 8 meV per atom below the crystal."]}, "run_times": {"this_property": ["r²SCAN single point with electric field gradients (4 atoms, 864 k-points): 3 s on 4 vCPUs (AMD EPYC).", "r²SCAN single point (4 atoms, 864 k-points): 4 s on 4 vCPUs (AMD EPYC).", "Together these used 28 vCPU-seconds."]}}